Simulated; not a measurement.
{"material": "amorphous Hf₀.₈Sr₀.₂O₁.₃₁N₀.₃₃ on 4H-SiC", "family": "amorphous insulators on GaN and silicon carbide", "design": {"channel": "4H-SiC", "host": "Hf", "guest": "Sr", "share": 0.2, "nitrogen": 0.2}, "what": "one periodic stack of amorphous Hf₀.₈Sr₀.₂O₁.₃₁N₀.₃₃ and 4H-SiC(0001), with two interfaces", "formula": "Hf29Sr7C120H24N14O56Si120", "method": "Quenched from the melt with the learned potential PET-MAD, and partly relaxed in r²SCAN with the channel's inner planes held. The barriers use this stack's line-up, HSE06 edges for the channel, and dielectric-dependent PBE0 edges for the vibrating glass. The channel is two mirrored halves, whose backs are capped with hydrogen and face each other across a gap.", "check_against_measurements": {"summary": "Barriers for holes were compared with 18 photoemission values from three groups, mostly of simple oxides on GaN. A change of insulator within one group's values was 0.63 eV off, against 1.03 eV for predicting no change, but among the metal oxides alone it was hardly better than predicting no change. Barriers for electrons failed the same check (1.6 eV off, no better than no change), and oxynitrides, the interface's own dipole and the other properties are unchecked.", "properties": {"barrier for holes": {"bar": "missed, with an error in a change of 0.63 eV, where 0.5 was allowed and predicting no change gives 1.03", "least_change_taken_as_resolved": "0.65 eV"}}, "failed": {"barrier for electrons": "an error in a change of 1.63 eV, against a bar of 0.50 and 1.60 for predicting no change"}}, "known_limit": "Against 12 measured cases on GaN and SiC, ten of this method's conduction edges were within about 0.8 eV, as often high as low. MgO's was about 3 eV too low, and that of an oxide of Al and Ti 1.5 eV too high. So a change in the barrier for electrons between insulators was no better than predicting none.", "caveats": ["By our own rule, a cell is partly crystallised if its cations' strongest Bragg peak is over half a perfect crystal's. Glassy ones have 0.15 to 0.4 of it, and some lie between.", "The hybrid's gaps of these glasses can miss those of real films by about 2 eV either way. Silica's is 9.9 eV against a measured 8.9 (Afanas'ev and Stesmans, 2000), and MgO's barriers on GaN are 2.3 eV for holes and 0.1 for electrons, against a measured 1.2 and 2.8 (Supardan and colleagues, 2019)."], "against_photoemission": "This very pair wasn't compared. In the check's HfO₂ on 4H-SiC, the insulator's conduction edge over the channel's valence edge is 0.23 eV above one group's measured value, and the barrier for holes is 0.57 eV above one group's measured value. Nitrogen moves the valence edge, and this design may miss by another amount.", "quench_ps": 13.8, "partly_crystallised": false, "strongest_bragg_peak_of_the_cations": 0.175, "barriers_ev": {"electrons": 0.619, "holes": 0.931}, "r2scan_gap_at_one_k_point_ev": 1.41, "largest_force_left_ev_angstrom": 0.12, "structure_from_learned_potential": {"lattice_angstrom": [[9.228, 5.328, 0.0], [-9.228, 5.328, 0.0], [0.0, 0.0, 45.969]], "sites_fractional": [["Si", 0.0023, 0.5011, 0.5973], ["Si", 0.1699, 0.8347, 0.5958], ["Si", 0.9997, 1.0, 0.596], ["Si", 0.1684, 0.3336, 0.5954], ["Si", 0.3329, 0.6667, 0.5968], ["Si", 0.3332, 0.1685, 0.5982], ["Si", 0.5017, 0.5024, 0.5953], ["Si", 0.6665, 0.8356, 0.5948], ["Si", 0.5042, 0.0045, 0.5971], ["Si", 0.6669, 0.3346, 0.5987], ["Si", 0.8339, 0.6678, 0.5953], ["Si", 0.8362, 0.1695, 0.5954], ["C", 0.1674, 0.6665, 0.5824], ["C", 0.3375, 0.0047, 0.5829], ["C", 0.1675, 0.1668, 0.5827], ["C", 0.3346, 0.5011, 0.5825], ["C", 0.4997, 0.8352, 0.5827], ["C", 0.501, 0.3343, 0.5836], ["C", 0.6675, 0.6688, 0.5821], ["C", 0.8338, 0.0016, 0.5822], ["C", 0.6693, 0.1704, 0.5832], ["C", 0.8332, 0.4996, 0.5835], ["C", 0.0007, 0.8338, 0.5823], ["C", 0.0023, 0.3347, 0.5824], ["Si", 0.1667, 0.6665, 0.5416], ["Si", 0.3344, 0.0012, 0.5418], ["Si", 0.1671, 0.1664, 0.5416], ["Si", 0.3333, 0.5002, 0.5413], ["Si", 0.4993, 0.8338, 0.5415], ["Si", 0.5001, 0.3329, 0.542], ["Si", 0.6667, 0.6669, 0.541], ["Si", 0.8335, 0.0004, 0.5412], ["Si", 0.6668, 0.1676, 0.5418], ["Si", 0.8331, 0.4995, 0.5419], ["Si", 0.0002, 0.8333, 0.5414], ["Si", 0.0004, 0.3337, 0.5414], ["C", 0.1667, 0.5, 0.5278], ["C", 0.3333, 0.8333, 0.5278], ["C", 0.1667, 1.0, 0.5278], ["C", 0.3333, 0.3333, 0.5278], ["C", 0.5, 0.6667, 0.5278], ["C", 0.5, 0.1667, 0.5278], ["C", 0.6667, 0.5, 0.5278], ["C", 0.8333, 0.8333, 0.5278], ["C", 0.6667, 1.0, 0.5278], ["C", 0.8333, 0.3333, 0.5278], ["C", 0.0, 0.6667, 0.5278], ["C", 0.0, 0.1667, 0.5278], ["Si", 0.1667, 0.5, 0.4866], ["Si", 0.3333, 0.8333, 0.4866], ["Si", 0.1667, 1.0, 0.4866], ["Si", 0.3333, 0.3333, 0.4866], ["Si", 0.5, 0.6667, 0.4866], ["Si", 0.5, 0.1667, 0.4866], ["Si", 0.6667, 0.5, 0.4866], ["Si", 0.8333, 0.8333, 0.4866], ["Si", 0.6667, 1.0, 0.4866], ["Si", 0.8333, 0.3333, 0.4866], ["Si", 0.0, 0.6667, 0.4866], ["Si", 0.0, 0.1667, 0.4866], ["C", 0.1667, 0.6667, 0.4729], ["C", 0.3333, 0.0, 0.4729], ["C", 0.1667, 0.1667, 0.4729], ["C", 0.3333, 0.5, 0.4729], ["C", 0.5, 0.8333, 0.4729], ["C", 0.5, 0.3333, 0.4729], ["C", 0.6667, 0.6667, 0.4729], ["C", 0.8333, 0.0, 0.4729], ["C", 0.6667, 0.1667, 0.4729], ["C", 0.8333, 0.5, 0.4729], ["C", 0.0, 0.8333, 0.4729], ["C", 0.0, 0.3333, 0.4729], ["Si", 0.1667, 0.6667, 0.4318], ["Si", 0.3333, 0.0, 0.4318], ["Si", 0.1667, 0.1667, 0.4318], ["Si", 0.3333, 0.5, 0.4318], ["Si", 0.5, 0.8333, 0.4318], ["Si", 0.5, 0.3333, 0.4318], ["Si", 0.6667, 0.6667, 0.4318], ["Si", 0.8333, 0.0, 0.4318], ["Si", 0.6667, 0.1667, 0.4318], ["Si", 0.8333, 0.5, 0.4318], ["Si", 0.0, 0.8333, 0.4318], ["Si", 0.0, 0.3333, 0.4318], ["C", 1.0, 0.5, 0.4182], ["C", 0.1667, 0.8333, 0.4182], ["C", 0.0, 0.0, 0.4182], ["C", 0.1667, 0.3333, 0.4182], ["C", 0.3333, 0.6667, 0.4182], ["C", 0.3333, 0.1667, 0.4182], ["C", 0.5, 0.5, 0.4182], ["C", 0.6667, 0.8333, 0.4182], ["C", 0.5, 1.0, 0.4182], ["C", 0.6667, 0.3333, 0.4182], ["C", 0.8333, 0.6667, 0.4182], ["C", 0.8333, 0.1667, 0.4182], ["Si", 1.0, 0.5, 0.3771], ["Si", 0.1667, 0.8333, 0.3771], ["Si", 0.0, 0.0, 0.3771], ["Si", 0.1667, 0.3333, 0.3771], ["Si", 0.3333, 0.6667, 0.3771], ["Si", 0.3333, 0.1667, 0.3771], ["Si", 0.5, 0.5, 0.3771], ["Si", 0.6667, 0.8333, 0.3771], ["Si", 0.5, 1.0, 0.3771], ["Si", 0.6667, 0.3333, 0.3771], ["Si", 0.8333, 0.6667, 0.3771], ["Si", 0.8333, 0.1667, 0.3771], ["C", 0.1667, 0.6667, 0.3633], ["C", 0.3333, 0.0, 0.3633], ["C", 0.1667, 0.1667, 0.3633], ["C", 0.3333, 0.5, 0.3633], ["C", 0.5, 0.8333, 0.3633], ["C", 0.5, 0.3333, 0.3633], ["C", 0.6667, 0.6667, 0.3633], ["C", 0.8333, 0.0, 0.3633], ["C", 0.6667, 0.1667, 0.3633], ["C", 0.8333, 0.5, 0.3633], ["C", 0.0, 0.8333, 0.3633], ["C", 0.0, 0.3333, 0.3633], ["H", 0.1667, 0.6667, 0.3401], ["H", 0.3333, 0.0, 0.3401], ["H", 0.1667, 0.1667, 0.3401], ["H", 0.3333, 0.5, 0.3401], ["H", 0.5, 0.8333, 0.3401], ["H", 0.5, 0.3333, 0.3401], ["H", 0.6667, 0.6667, 0.3401], ["H", 0.8333, 0.0, 0.3401], ["H", 0.6667, 0.1667, 0.3401], ["H", 0.8333, 0.5, 0.3401], ["H", 0.0, 0.8333, 0.3401], ["H", 0.0, 0.3333, 0.3401], ["Si", 0.0067, 0.5055, 0.9994], ["Si", 0.166, 0.8379, 0.0009], ["Si", 0.0032, 0.0017, 0.9968], ["Si", 0.1689, 0.3379, 0.9983], ["Si", 0.3337, 0.6683, 0.0015], ["Si", 0.3369, 0.1689, 0.0015], ["Si", 0.4997, 0.5053, 0.0011], ["Si", 0.6695, 0.8353, 0.9984], ["Si", 0.4975, 0.9997, 0.999], ["Si", 0.6663, 0.3348, 0.009], ["Si", 0.8303, 0.6633, 0.0006], ["Si", 0.8362, 0.1771, 0.9966], ["C", 0.168, 0.6715, 0.0142], ["C", 0.3342, 0.0008, 0.0144], ["C", 0.1674, 0.1677, 0.0124], ["C", 0.3331, 0.5022, 0.0148], ["C", 0.5033, 0.8367, 0.0127], ["C", 0.5011, 0.3379, 0.015], ["C", 0.6686, 0.6702, 0.0144], ["C", 0.8364, 0.0062, 0.0106], ["C", 0.6655, 0.1662, 0.013], ["C", 0.8365, 0.5003, 0.0141], ["C", 0.9971, 0.8338, 0.0129], ["C", 0.0011, 0.3372, 0.0129], ["Si", 0.167, 0.6672, 0.055], ["Si", 0.3331, 0.9994, 0.0551], ["Si", 0.1657, 0.1663, 0.054], ["Si", 0.3329, 0.5003, 0.0551], ["Si", 0.5008, 0.8337, 0.0543], ["Si", 0.4994, 0.3342, 0.0562], ["Si", 0.6671, 0.6683, 0.0549], ["Si", 0.8347, 0.0016, 0.0533], ["Si", 0.6667, 0.1655, 0.0552], ["Si", 0.8348, 0.5007, 0.0558], ["Si", 0.9993, 0.8343, 0.0544], ["Si", 0.0006, 0.3338, 0.054], ["C", 0.1667, 0.5, 0.0683], ["C", 0.3333, 0.8333, 0.0683], ["C", 0.1667, 1.0, 0.0683], ["C", 0.3333, 0.3333, 0.0683], ["C", 0.5, 0.6667, 0.0683], ["C", 0.5, 0.1667, 0.0683], ["C", 0.6667, 0.5, 0.0683], ["C", 0.8333, 0.8333, 0.0683], ["C", 0.6667, 1.0, 0.0683], ["C", 0.8333, 0.3333, 0.0683], ["C", 0.0, 0.6667, 0.0683], ["C", 0.0, 0.1667, 0.0683], ["Si", 0.1667, 0.5, 0.1095], ["Si", 0.3333, 0.8333, 0.1095], ["Si", 0.1667, 1.0, 0.1095], ["Si", 0.3333, 0.3333, 0.1095], ["Si", 0.5, 0.6667, 0.1095], ["Si", 0.5, 0.1667, 0.1095], ["Si", 0.6667, 0.5, 0.1095], ["Si", 0.8333, 0.8333, 0.1095], ["Si", 0.6667, 1.0, 0.1095], ["Si", 0.8333, 0.3333, 0.1095], ["Si", 0.0, 0.6667, 0.1095], ["Si", 0.0, 0.1667, 0.1095], ["C", 0.1667, 0.6667, 0.1233], ["C", 0.3333, 0.0, 0.1233], ["C", 0.1667, 0.1667, 0.1233], ["C", 0.3333, 0.5, 0.1233], ["C", 0.5, 0.8333, 0.1233], ["C", 0.5, 0.3333, 0.1233], ["C", 0.6667, 0.6667, 0.1233], ["C", 0.8333, 0.0, 0.1233], ["C", 0.6667, 0.1667, 0.1233], ["C", 0.8333, 0.5, 0.1233], ["C", 0.0, 0.8333, 0.1233], ["C", 0.0, 0.3333, 0.1233], ["Si", 0.1667, 0.6667, 0.1643], ["Si", 0.3333, 0.0, 0.1643], ["Si", 0.1667, 0.1667, 0.1643], ["Si", 0.3333, 0.5, 0.1643], ["Si", 0.5, 0.8333, 0.1643], ["Si", 0.5, 0.3333, 0.1643], ["Si", 0.6667, 0.6667, 0.1643], ["Si", 0.8333, 0.0, 0.1643], ["Si", 0.6667, 0.1667, 0.1643], ["Si", 0.8333, 0.5, 0.1643], ["Si", 0.0, 0.8333, 0.1643], ["Si", 0.0, 0.3333, 0.1643], ["C", 1.0, 0.5, 0.1779], ["C", 0.1667, 0.8333, 0.1779], ["C", 0.0, 0.0, 0.1779], ["C", 0.1667, 0.3333, 0.1779], ["C", 0.3333, 0.6667, 0.1779], ["C", 0.3333, 0.1667, 0.1779], ["C", 0.5, 0.5, 0.1779], ["C", 0.6667, 0.8333, 0.1779], ["C", 0.5, 1.0, 0.1779], ["C", 0.6667, 0.3333, 0.1779], ["C", 0.8333, 0.6667, 0.1779], ["C", 0.8333, 0.1667, 0.1779], ["Si", 1.0, 0.5, 0.2191], ["Si", 0.1667, 0.8333, 0.2191], ["Si", 0.0, 0.0, 0.2191], ["Si", 0.1667, 0.3333, 0.2191], ["Si", 0.3333, 0.6667, 0.2191], ["Si", 0.3333, 0.1667, 0.2191], ["Si", 0.5, 0.5, 0.2191], ["Si", 0.6667, 0.8333, 0.2191], ["Si", 0.5, 1.0, 0.2191], ["Si", 0.6667, 0.3333, 0.2191], ["Si", 0.8333, 0.6667, 0.2191], ["Si", 0.8333, 0.1667, 0.2191], ["C", 0.1667, 0.6667, 0.2328], ["C", 0.3333, 0.0, 0.2328], ["C", 0.1667, 0.1667, 0.2328], ["C", 0.3333, 0.5, 0.2328], ["C", 0.5, 0.8333, 0.2328], ["C", 0.5, 0.3333, 0.2328], ["C", 0.6667, 0.6667, 0.2328], ["C", 0.8333, 0.0, 0.2328], ["C", 0.6667, 0.1667, 0.2328], ["C", 0.8333, 0.5, 0.2328], ["C", 0.0, 0.8333, 0.2328], ["C", 0.0, 0.3333, 0.2328], ["H", 0.1667, 0.6667, 0.2561], ["H", 0.3333, 0.0, 0.2561], ["H", 0.1667, 0.1667, 0.2561], ["H", 0.3333, 0.5, 0.2561], ["H", 0.5, 0.8333, 0.2561], ["H", 0.5, 0.3333, 0.2561], ["H", 0.6667, 0.6667, 0.2561], ["H", 0.8333, 0.0, 0.2561], ["H", 0.6667, 0.1667, 0.2561], ["H", 0.8333, 0.5, 0.2561], ["H", 0.0, 0.8333, 0.2561], ["H", 0.0, 0.3333, 0.2561], ["O", 0.9996, 0.9978, 0.6315], ["O", 0.0153, 0.5318, 0.9641], ["N", 0.338, 0.2602, 0.8528], ["Hf", 0.35, 0.3882, 0.6628], ["O", 0.9483, 0.3167, 0.8933], ["O", 0.0006, 0.3999, 0.7957], ["Hf", 0.9913, 0.2115, 0.7839], ["O", 0.7215, 0.7428, 0.8418], ["O", 0.4039, 0.8496, 0.7466], ["Hf", 0.1757, 0.694, 0.9382], ["Sr", 0.6991, 0.6629, 0.731], ["Hf", 0.6653, 0.677, 0.6607], ["O", 0.4326, 0.2943, 0.688], ["O", 0.537, 0.2491, 0.9113], ["Hf", 0.2336, 0.5055, 0.8084], ["O", 0.4848, 0.577, 0.6852], ["O", 0.8885, 0.1456, 0.6848], ["O", 0.1724, 0.3364, 0.6316], ["O", 0.532, 0.5334, 0.9084], ["Hf", 0.1413, 0.8569, 0.7152], ["O", 0.647, 0.1404, 0.6901], ["O", 0.6695, 0.8378, 0.6311], ["O", 0.3668, 0.1757, 0.9672], ["O", 0.252, 0.1402, 0.9179], ["N", 0.9302, 0.2271, 0.7406], ["Sr", 0.9972, 0.1834, 0.9279], ["Hf", 0.0302, 0.561, 0.766], ["O", 0.0373, 0.5941, 0.9062], ["Hf", 0.0801, 0.9405, 0.9228], ["O", 0.1202, 0.9775, 0.8165], ["O", 0.2348, 0.5852, 0.7699], ["N", 0.6008, 0.1474, 0.7506], ["O", 0.1126, 0.6663, 0.7271], ["O", 0.5058, 0.5135, 0.6316], ["O", 0.9132, 0.0764, 0.8177], ["N", 0.0068, 0.6954, 0.7923], ["Hf", 0.8097, 0.6385, 0.8157], ["Sr", 0.8168, 0.3828, 0.9267], ["Hf", 0.3483, 0.8412, 0.6547], ["Hf", 0.0164, 0.8889, 0.7766], ["N", 0.5015, 0.5087, 0.9648], ["N", 0.0275, 0.9993, 0.8802], ["N", 0.9987, 0.4913, 0.6343], ["O", 0.495, 0.0059, 0.9633], ["O", 0.843, 0.1678, 0.6318], ["N", 0.6502, 0.437, 0.8097], ["O", 0.673, 0.8213, 0.9626], ["Sr", 0.3003, 0.2183, 0.7349], ["O", 0.7709, 0.8664, 0.6837], ["O", 0.1899, 0.3931, 0.6857], ["Hf", 0.3946, 0.3196, 0.8943], ["O", 0.022, 0.7735, 0.679], ["O", 0.2941, 0.637, 0.9127], ["O", 0.4233, 0.9093, 0.8099], ["Hf", 0.9053, 0.5781, 0.6623], ["O", 0.3364, 0.6701, 0.6323], ["Hf", 0.1472, 0.9869, 0.6566], ["Hf", 0.4098, 0.0033, 0.7751], ["O", 0.012, 0.9946, 0.9604], ["O", 0.712, 0.9173, 0.7377], ["O", 0.6556, 0.3273, 0.6348], ["Sr", 0.1925, 0.8096, 0.839], ["N", 0.5194, 0.0106, 0.6354], ["Sr", 0.3068, 0.6083, 0.7182], ["O", 0.1886, 0.5747, 0.8455], ["Hf", 0.1307, 0.4908, 0.8854], ["O", 0.8147, 0.6326, 0.9656], ["O", 0.8227, 0.4464, 0.7478], ["O", 0.4158, 0.196, 0.7871], ["N", 0.3288, 0.1746, 0.6365], ["O", 0.7349, 0.5648, 0.684], ["Hf", 0.1067, 0.1197, 0.8397], ["O", 0.0463, 0.0829, 0.7591], ["N", 0.193, 0.2958, 0.8051], ["O", 0.1663, 0.848, 0.9649], ["Hf", 0.6732, 0.658, 0.9416], ["N", 0.1823, 0.8433, 0.6322], ["Hf", 0.8624, 0.7965, 0.873], ["Hf", 0.4971, 0.1806, 0.6633], ["O", 0.9342, 0.6864, 0.8531], ["O", 0.107, 0.0551, 0.6978], ["Hf", 0.4224, 0.3589, 0.8145], ["O", 0.8197, 0.6619, 0.6314], ["Hf", 0.9232, 0.0334, 0.7189], ["Sr", 0.625, 0.8373, 0.8063], ["O", 0.3242, 0.6665, 0.9656], ["O", 0.9521, 0.839, 0.7335], ["Hf", 0.8074, 0.2863, 0.7204], ["O", 0.22, 0.9601, 0.7553], ["N", 0.1743, 0.3499, 0.9622], ["O", 0.5086, 0.8519, 0.6852], ["O", 0.8644, 0.7623, 0.9154], ["Hf", 0.0128, 0.3365, 0.6592], ["Hf", 0.6247, 0.3444, 0.7698], ["Hf", 0.405, 0.0817, 0.9352], ["O", 0.799, 0.7713, 0.7851], ["Hf", 0.7052, 0.0015, 0.6609], ["O", 0.238, 0.3791, 0.9013], ["Hf", 0.5689, 0.9694, 0.7231], ["Hf", 0.335, 0.5023, 0.9402], ["N", 0.3184, 0.9743, 0.6858], ["O", 0.9236, 0.4264, 0.6884], ["O", 0.8291, 0.2001, 0.9621], ["O", 0.2413, 0.8918, 0.9141], ["O", 0.5262, 0.4299, 0.7505], ["O", 0.4415, 0.5603, 0.8123]]}, "structure_after_r2scan": {"lattice_angstrom": [[9.228, 5.328, 0.0], [-9.228, 5.328, 0.0], [0.0, 0.0, 45.969]], "sites_fractional": [["Si", 0.0011, 0.4984, 0.5973], ["Si", 0.1683, 0.8324, 0.5956], ["Si", 0.9984, 0.9976, 0.5956], ["Si", 0.1666, 0.331, 0.5951], ["Si", 0.3316, 0.6641, 0.5962], ["Si", 0.3312, 0.1654, 0.598], ["Si", 0.4995, 0.4993, 0.5951], ["Si", 0.665, 0.8325, 0.5945], ["Si", 0.5023, 0.0015, 0.5969], ["Si", 0.6654, 0.332, 0.5983], ["Si", 0.8321, 0.665, 0.5952], ["Si", 0.8342, 0.1663, 0.5952], ["C", 0.1661, 0.6643, 0.5823], ["C", 0.3358, 0.0022, 0.5827], ["C", 0.166, 0.1647, 0.5825], ["C", 0.333, 0.4986, 0.5823], ["C", 0.4988, 0.8329, 0.5825], ["C", 0.4996, 0.332, 0.5835], ["C", 0.6658, 0.6661, 0.582], ["C", 0.8325, 0.999, 0.5821], ["C", 0.668, 0.1681, 0.5832], ["C", 0.8321, 0.4976, 0.5834], ["C", 0.999, 0.8314, 0.5823], ["C", 0.0005, 0.332, 0.5823], ["Si", 0.1663, 0.666, 0.5416], ["Si", 0.3342, 0.0008, 0.5418], ["Si", 0.1669, 0.1661, 0.5415], ["Si", 0.333, 0.4997, 0.5413], ["Si", 0.4993, 0.8334, 0.5415], ["Si", 0.4997, 0.3324, 0.542], ["Si", 0.6664, 0.6664, 0.541], ["Si", 0.8333, 0.9999, 0.5411], ["Si", 0.6665, 0.1671, 0.5418], ["Si", 0.833, 0.4991, 0.5419], ["Si", 0.9999, 0.8328, 0.5414], ["Si", 0.0001, 0.3332, 0.5414], ["C", 0.1667, 0.5, 0.5278], ["C", 0.3333, 0.8333, 0.5278], ["C", 0.1667, 1.0, 0.5278], ["C", 0.3333, 0.3333, 0.5278], ["C", 0.5, 0.6667, 0.5278], ["C", 0.5, 0.1667, 0.5278], ["C", 0.6667, 0.5, 0.5278], ["C", 0.8333, 0.8333, 0.5278], ["C", 0.6667, 1.0, 0.5278], ["C", 0.8333, 0.3333, 0.5278], ["C", 0.0, 0.6667, 0.5278], ["C", 0.0, 0.1667, 0.5278], ["Si", 0.1667, 0.5, 0.4866], ["Si", 0.3333, 0.8333, 0.4866], ["Si", 0.1667, 1.0, 0.4866], ["Si", 0.3333, 0.3333, 0.4866], ["Si", 0.5, 0.6667, 0.4866], ["Si", 0.5, 0.1667, 0.4866], ["Si", 0.6667, 0.5, 0.4866], ["Si", 0.8333, 0.8333, 0.4866], ["Si", 0.6667, 1.0, 0.4866], ["Si", 0.8333, 0.3333, 0.4866], ["Si", 0.0, 0.6667, 0.4866], ["Si", 0.0, 0.1667, 0.4866], ["C", 0.1667, 0.6667, 0.4729], ["C", 0.3333, 0.0, 0.4729], ["C", 0.1667, 0.1667, 0.4729], ["C", 0.3333, 0.5, 0.4729], ["C", 0.5, 0.8333, 0.4729], ["C", 0.5, 0.3333, 0.4729], ["C", 0.6667, 0.6667, 0.4729], ["C", 0.8333, 0.0, 0.4729], ["C", 0.6667, 0.1667, 0.4729], ["C", 0.8333, 0.5, 0.4729], ["C", 0.0, 0.8333, 0.4729], ["C", 0.0, 0.3333, 0.4729], ["Si", 0.1667, 0.6667, 0.4318], ["Si", 0.3333, 0.0, 0.4318], ["Si", 0.1667, 0.1667, 0.4318], ["Si", 0.3333, 0.5, 0.4318], ["Si", 0.5, 0.8333, 0.4318], ["Si", 0.5, 0.3333, 0.4318], ["Si", 0.6667, 0.6667, 0.4318], ["Si", 0.8333, 0.0, 0.4318], ["Si", 0.6667, 0.1667, 0.4318], ["Si", 0.8333, 0.5, 0.4318], ["Si", 0.0, 0.8333, 0.4318], ["Si", 0.0, 0.3333, 0.4318], ["C", 1.0, 0.5, 0.4182], ["C", 0.1667, 0.8333, 0.4182], ["C", 0.0, 0.0, 0.4182], ["C", 0.1667, 0.3333, 0.4182], ["C", 0.3333, 0.6667, 0.4182], ["C", 0.3333, 0.1667, 0.4182], ["C", 0.5, 0.5, 0.4182], ["C", 0.6667, 0.8333, 0.4182], ["C", 0.5, 1.0, 0.4182], ["C", 0.6667, 0.3333, 0.4182], ["C", 0.8333, 0.6667, 0.4182], ["C", 0.8333, 0.1667, 0.4182], ["Si", 1.0, 0.5, 0.3771], ["Si", 0.1667, 0.8333, 0.3771], ["Si", 0.0, 0.0, 0.3771], ["Si", 0.1667, 0.3333, 0.3771], ["Si", 0.3333, 0.6667, 0.3771], ["Si", 0.3333, 0.1667, 0.3771], ["Si", 0.5, 0.5, 0.3771], ["Si", 0.6667, 0.8333, 0.3771], ["Si", 0.5, 1.0, 0.3771], ["Si", 0.6667, 0.3333, 0.3771], ["Si", 0.8333, 0.6667, 0.3771], ["Si", 0.8333, 0.1667, 0.3771], ["C", 0.1667, 0.6667, 0.3633], ["C", 0.3333, 0.0, 0.3633], ["C", 0.1667, 0.1667, 0.3633], ["C", 0.3333, 0.5, 0.3633], ["C", 0.5, 0.8333, 0.3633], ["C", 0.5, 0.3333, 0.3633], ["C", 0.6667, 0.6667, 0.3633], ["C", 0.8333, 0.0, 0.3633], ["C", 0.6667, 0.1667, 0.3633], ["C", 0.8333, 0.5, 0.3633], ["C", 0.0, 0.8333, 0.3633], ["C", 0.0, 0.3333, 0.3633], ["H", 0.1667, 0.6667, 0.3401], ["H", 0.3333, 0.0, 0.3401], ["H", 0.1667, 0.1667, 0.3401], ["H", 0.3333, 0.5, 0.3401], ["H", 0.5, 0.8333, 0.3401], ["H", 0.5, 0.3333, 0.3401], ["H", 0.6667, 0.6667, 0.3401], ["H", 0.8333, 0.0, 0.3401], ["H", 0.6667, 0.1667, 0.3401], ["H", 0.8333, 0.5, 0.3401], ["H", 0.0, 0.8333, 0.3401], ["H", 0.0, 0.3333, 0.3401], ["Si", 0.0045, 0.5028, 0.9995], ["Si", 0.1645, 0.8354, 0.0006], ["Si", 0.0014, 0.9984, 0.9968], ["Si", 0.1661, 0.3343, 0.9984], ["Si", 0.3321, 0.6659, 0.0012], ["Si", 0.3359, 0.167, 0.0011], ["Si", 0.498, 0.5028, 0.0011], ["Si", 0.6684, 0.8331, 0.9981], ["Si", 0.4965, 0.9979, 0.9988], ["Si", 0.6651, 0.3328, 0.0086], ["Si", 0.8281, 0.6601, 0.0008], ["Si", 0.8343, 0.1741, 0.9968], ["C", 0.167, 0.6698, 0.0141], ["C", 0.3327, 0.999, 0.0142], ["C", 0.1663, 0.1652, 0.0123], ["C", 0.3312, 0.4999, 0.0147], ["C", 0.5019, 0.8343, 0.0125], ["C", 0.4999, 0.3359, 0.0149], ["C", 0.6672, 0.6683, 0.0144], ["C", 0.8352, 0.0038, 0.0106], ["C", 0.6642, 0.1643, 0.0131], ["C", 0.8352, 0.4982, 0.0144], ["C", 0.9958, 0.8311, 0.0128], ["C", 0.9997, 0.3348, 0.013], ["Si", 0.1669, 0.6669, 0.0548], ["Si", 0.3327, 0.9989, 0.0548], ["Si", 0.1656, 0.1657, 0.0539], ["Si", 0.3326, 0.5, 0.0549], ["Si", 0.5004, 0.8333, 0.0541], ["Si", 0.4994, 0.3339, 0.056], ["Si", 0.6667, 0.6679, 0.0548], ["Si", 0.8345, 0.001, 0.0532], ["Si", 0.6663, 0.1654, 0.0552], ["Si", 0.8344, 0.4999, 0.0559], ["Si", 0.9989, 0.8336, 0.0543], ["Si", 0.0004, 0.3334, 0.054], ["C", 0.1667, 0.5, 0.0683], ["C", 0.3333, 0.8333, 0.0683], ["C", 0.1667, 1.0, 0.0683], ["C", 0.3333, 0.3333, 0.0683], ["C", 0.5, 0.6667, 0.0683], ["C", 0.5, 0.1667, 0.0683], ["C", 0.6667, 0.5, 0.0683], ["C", 0.8333, 0.8333, 0.0683], ["C", 0.6667, 1.0, 0.0683], ["C", 0.8333, 0.3333, 0.0683], ["C", 0.0, 0.6667, 0.0683], ["C", 0.0, 0.1667, 0.0683], ["Si", 0.1667, 0.5, 0.1095], ["Si", 0.3333, 0.8333, 0.1095], ["Si", 0.1667, 1.0, 0.1095], ["Si", 0.3333, 0.3333, 0.1095], ["Si", 0.5, 0.6667, 0.1095], ["Si", 0.5, 0.1667, 0.1095], ["Si", 0.6667, 0.5, 0.1095], ["Si", 0.8333, 0.8333, 0.1095], ["Si", 0.6667, 1.0, 0.1095], ["Si", 0.8333, 0.3333, 0.1095], ["Si", 0.0, 0.6667, 0.1095], ["Si", 0.0, 0.1667, 0.1095], ["C", 0.1667, 0.6667, 0.1233], ["C", 0.3333, 0.0, 0.1233], ["C", 0.1667, 0.1667, 0.1233], ["C", 0.3333, 0.5, 0.1233], ["C", 0.5, 0.8333, 0.1233], ["C", 0.5, 0.3333, 0.1233], ["C", 0.6667, 0.6667, 0.1233], ["C", 0.8333, 0.0, 0.1233], ["C", 0.6667, 0.1667, 0.1233], ["C", 0.8333, 0.5, 0.1233], ["C", 0.0, 0.8333, 0.1233], ["C", 0.0, 0.3333, 0.1233], ["Si", 0.1667, 0.6667, 0.1643], ["Si", 0.3333, 0.0, 0.1643], ["Si", 0.1667, 0.1667, 0.1643], ["Si", 0.3333, 0.5, 0.1643], ["Si", 0.5, 0.8333, 0.1643], ["Si", 0.5, 0.3333, 0.1643], ["Si", 0.6667, 0.6667, 0.1643], ["Si", 0.8333, 0.0, 0.1643], ["Si", 0.6667, 0.1667, 0.1643], ["Si", 0.8333, 0.5, 0.1643], ["Si", 0.0, 0.8333, 0.1643], ["Si", 0.0, 0.3333, 0.1643], ["C", 1.0, 0.5, 0.1779], ["C", 0.1667, 0.8333, 0.1779], ["C", 0.0, 0.0, 0.1779], ["C", 0.1667, 0.3333, 0.1779], ["C", 0.3333, 0.6667, 0.1779], ["C", 0.3333, 0.1667, 0.1779], ["C", 0.5, 0.5, 0.1779], ["C", 0.6667, 0.8333, 0.1779], ["C", 0.5, 1.0, 0.1779], ["C", 0.6667, 0.3333, 0.1779], ["C", 0.8333, 0.6667, 0.1779], ["C", 0.8333, 0.1667, 0.1779], ["Si", 1.0, 0.5, 0.2191], ["Si", 0.1667, 0.8333, 0.2191], ["Si", 0.0, 0.0, 0.2191], ["Si", 0.1667, 0.3333, 0.2191], ["Si", 0.3333, 0.6667, 0.2191], ["Si", 0.3333, 0.1667, 0.2191], ["Si", 0.5, 0.5, 0.2191], ["Si", 0.6667, 0.8333, 0.2191], ["Si", 0.5, 1.0, 0.2191], ["Si", 0.6667, 0.3333, 0.2191], ["Si", 0.8333, 0.6667, 0.2191], ["Si", 0.8333, 0.1667, 0.2191], ["C", 0.1667, 0.6667, 0.2328], ["C", 0.3333, 0.0, 0.2328], ["C", 0.1667, 0.1667, 0.2328], ["C", 0.3333, 0.5, 0.2328], ["C", 0.5, 0.8333, 0.2328], ["C", 0.5, 0.3333, 0.2328], ["C", 0.6667, 0.6667, 0.2328], ["C", 0.8333, 0.0, 0.2328], ["C", 0.6667, 0.1667, 0.2328], ["C", 0.8333, 0.5, 0.2328], ["C", 0.0, 0.8333, 0.2328], ["C", 0.0, 0.3333, 0.2328], ["H", 0.1667, 0.6667, 0.2561], ["H", 0.3333, 0.0, 0.2561], ["H", 0.1667, 0.1667, 0.2561], ["H", 0.3333, 0.5, 0.2561], ["H", 0.5, 0.8333, 0.2561], ["H", 0.5, 0.3333, 0.2561], ["H", 0.6667, 0.6667, 0.2561], ["H", 0.8333, 0.0, 0.2561], ["H", 0.6667, 0.1667, 0.2561], ["H", 0.8333, 0.5, 0.2561], ["H", 0.0, 0.8333, 0.2561], ["H", 0.0, 0.3333, 0.2561], ["O", 0.9996, 0.9944, 0.6312], ["O", 0.0108, 0.5267, 0.9642], ["N", 0.3277, 0.2442, 0.853], ["Hf", 0.3448, 0.3789, 0.6624], ["O", 0.941, 0.3045, 0.8937], ["O", 0.9933, 0.3846, 0.7955], ["Hf", 0.9819, 0.1953, 0.7841], ["O", 0.7112, 0.7254, 0.8419], ["O", 0.391, 0.8354, 0.7462], ["Hf", 0.1715, 0.6856, 0.938], ["Sr", 0.6872, 0.647, 0.7302], ["Hf", 0.6594, 0.669, 0.6603], ["O", 0.4261, 0.2838, 0.688], ["O", 0.5297, 0.2369, 0.9108], ["Hf", 0.2238, 0.4896, 0.8081], ["O", 0.4786, 0.5671, 0.6851], ["O", 0.8827, 0.1372, 0.685], ["O", 0.1687, 0.3322, 0.6313], ["O", 0.5336, 0.5251, 0.9078], ["Hf", 0.1337, 0.8438, 0.7148], ["O", 0.6407, 0.1309, 0.6899], ["O", 0.6678, 0.8328, 0.6307], ["O", 0.3668, 0.1748, 0.9668], ["O", 0.2446, 0.1298, 0.9176], ["N", 0.926, 0.2138, 0.7404], ["Sr", 0.9894, 0.172, 0.9286], ["Hf", 0.0214, 0.5456, 0.7658], ["O", 0.0315, 0.5831, 0.9062], ["Hf", 0.0743, 0.9297, 0.9227], ["O", 0.1107, 0.9606, 0.8166], ["O", 0.2262, 0.5656, 0.7692], ["N", 0.5903, 0.1314, 0.7505], ["O", 0.1034, 0.6519, 0.7272], ["O", 0.501, 0.5072, 0.6313], ["O", 0.9042, 0.0593, 0.8178], ["N", 0.9969, 0.6784, 0.7923], ["Hf", 0.8001, 0.6224, 0.8159], ["Sr", 0.8106, 0.3743, 0.9271], ["Hf", 0.3443, 0.8338, 0.6544], ["Hf", 0.0055, 0.8727, 0.7761], ["N", 0.4968, 0.5047, 0.9646], ["N", 0.0174, 0.9816, 0.8798], ["N", 0.9952, 0.4846, 0.6343], ["O", 0.4935, 0.0029, 0.9632], ["O", 0.8393, 0.1616, 0.6316], ["N", 0.6414, 0.42, 0.8102], ["O", 0.6727, 0.8179, 0.9624], ["Sr", 0.2911, 0.2052, 0.7346], ["O", 0.7686, 0.8584, 0.6831], ["O", 0.1834, 0.3798, 0.6856], ["Hf", 0.3889, 0.3095, 0.8939], ["O", 0.0187, 0.7602, 0.6785], ["O", 0.2875, 0.6263, 0.9124], ["O", 0.4101, 0.8902, 0.8097], ["Hf", 0.8967, 0.5658, 0.662], ["O", 0.3344, 0.6664, 0.6318], ["Hf", 0.1429, 0.9803, 0.6565], ["Hf", 0.399, 0.9874, 0.7752], ["O", 0.0079, 0.9881, 0.9605], ["O", 0.7001, 0.9071, 0.7361], ["O", 0.6539, 0.3237, 0.6347], ["Sr", 0.1833, 0.7948, 0.8398], ["N", 0.5141, 0.0048, 0.6352], ["Sr", 0.2971, 0.5932, 0.7178], ["O", 0.1778, 0.5572, 0.8456], ["Hf", 0.1232, 0.4778, 0.8857], ["O", 0.8072, 0.6243, 0.966], ["O", 0.8148, 0.4287, 0.7479], ["O", 0.4086, 0.1813, 0.7872], ["N", 0.3254, 0.169, 0.6364], ["O", 0.7269, 0.5551, 0.6835], ["Hf", 0.0971, 0.1028, 0.8398], ["O", 0.0349, 0.0659, 0.7593], ["N", 0.1849, 0.2795, 0.8046], ["O", 0.165, 0.8438, 0.9645], ["Hf", 0.6699, 0.6524, 0.9417], ["N", 0.1799, 0.8399, 0.6321], ["Hf", 0.8503, 0.7786, 0.8734], ["Hf", 0.4956, 0.1753, 0.663], ["O", 0.9246, 0.6712, 0.8535], ["O", 0.0989, 0.0392, 0.6982], ["Hf", 0.4145, 0.3438, 0.8147], ["O", 0.816, 0.6561, 0.6313], ["Hf", 0.9134, 0.0193, 0.7186], ["Sr", 0.6153, 0.8207, 0.8071], ["O", 0.3205, 0.6599, 0.9654], ["O", 0.9409, 0.8217, 0.7333], ["Hf", 0.8018, 0.2713, 0.7201], ["O", 0.2097, 0.9459, 0.7554], ["N", 0.1684, 0.3425, 0.962], ["O", 0.5059, 0.8425, 0.6837], ["O", 0.8606, 0.752, 0.916], ["Hf", 0.0073, 0.3273, 0.6589], ["Hf", 0.6171, 0.3284, 0.7699], ["Hf", 0.3983, 0.073, 0.9353], ["O", 0.7877, 0.7532, 0.7851], ["Hf", 0.7019, 0.9936, 0.6607], ["O", 0.2341, 0.3695, 0.9012], ["Hf", 0.5532, 0.9563, 0.7221], ["Hf", 0.3293, 0.4931, 0.9403], ["N", 0.3152, 0.9649, 0.6865], ["O", 0.9145, 0.4136, 0.688], ["O", 0.8259, 0.1948, 0.9623], ["O", 0.2356, 0.8817, 0.9136], ["O", 0.5194, 0.4144, 0.7507], ["O", 0.4314, 0.5437, 0.8122]]}, "definitions": "The barrier for holes is the channel's valence edge less the insulator's, and that for electrons is the insulator's conduction edge less the channel's. By our own rule, the glass's valence edge passes over one filled level for every 20 anions, which in oxides usually puts it 0.2 to 0.7 eV under the highest, and with nitrogen can put it further. Its conduction edge passes over up to as many empty levels that are spread over fewer than ten atoms.", "run_times": ["r²SCAN and HSE06 on the channel's crystal (8 atoms): 8 s on 16 vCPUs (Intel Xeon).", "melt, quench and vibrations of the glass with PET-MAD, 6 runs (105 atoms): 1,721 to 2,619 s each on 4 vCPUs (AMD EPYC).", "r²SCAN relaxation of the glass in the DFT code, 6 runs (105 atoms): 203 to 1,195 s each on 16 vCPUs (AMD EPYC, Intel Xeon).", "levels of the glass in the DFT code, once with HSE06 and twice with dielectric-dependent PBE0, 6 runs (105 atoms): 638 to 1,924 s each on 16 vCPUs (AMD EPYC, Intel Xeon).", "melt and quench of the insulator on the channel with PET-MAD, 10 runs (274 atoms): 914 to 1,472 s each on 16 vCPUs (AMD EPYC, Intel Xeon).", "r²SCAN relaxation of the stack in the DFT code, 10 runs (370 atoms): 238 to 1,042 s each on 16 vCPUs (AMD EPYC, Intel Xeon)."]}